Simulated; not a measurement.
{"formula": "PdInBi", "space_group": "Cmcm", "property": "one free layer's structure and bands, and the energy to peel it off the crystal", "method": {"name": "r²SCAN+rVV10", "program": "dft", "known_error": "In our tests its exfoliation energies lay within the wide scatter of measurements for three crystals and 35% under the one measurement for a fourth, and of gapless layers only graphene has been compared, whose work function it put 0.3 eV too low."}, "notes": ["The layer's values leave out spin–orbit coupling.", "The layer was relaxed with about 14 Å of vacuum between its images, keeping its symmetry, and wasn't tested for distortions or unstable vibrations. Its cell is converged to about 0.3% by its stress, with any steps made between relaxations in fixed cells.", "The space group and the ground state are the bulk crystal's, as are the sizes of the errors in the later notes, though their warnings about the method hold for the layer too."], "caution": "Some of these results are doubtful; see the notes after them.", "structure": {"free_layer": {"layer_group_in_its_standard_setting": "pmma", "cell": {"a": 3.322, "b": 4.364, "gamma": 90.0}, "columns": ["element", "x", "y", "height_Å"], "atoms": [["Pd", 0.0, 0.75, -1.042], ["Pd", 0.0, 0.25, 1.042], ["In", 0.5, 0.25, -1.271], ["In", 0.5, 0.75, 1.271], ["Bi", 0.5, 0.75, -3.467], ["Bi", 0.5, 0.25, 3.467]], "relaxed_in": "r²SCAN+rVV10"}, "bulk_crystal": {"cell": {"a": 3.329, "b": 18.862, "c": 4.434}, "sites": [["Pd", "4c", 0, 0.0545, 0.25], ["In", "4c", 0, 0.4327, 0.25], ["Bi", "4c", 0, 0.6842, 0.25]], "relaxed_in": "r²SCAN+rVV10", "starting_structure": "a calculated one from the Alexandria database"}}, "values": {"exfoliation_energy_meV_per_Å2": 38.7, "exfoliation_energy_meV_per_atom": 95, "layer_band_gap_eV": 0.0, "layer_states_at_fermi_level_per_eV_per_atom": 0.42, "layer_work_function_eV": 4.14, "layer_magnetic_order": "none", "layer_thickness_between_outermost_nuclei_Å": 6.93, "layer_strain_when_freed_percent": {"least": -1.6, "greatest": -0.2}, "layer_spacing_in_the_crystal_Å": 9.43, "shortest_contact_between_layers_Å": 3.72}, "ground_state": {"method": "r²SCAN+rVV10", "program": "dft", "energy_above_hull_meV_per_atom": 67, "magnetic_order": "none"}, "notes_on_the_results": {"notes": ["The shortest contact between the crystal's layers is Bi–Bi, which may be partly a chemical bond, unlike those in the van der Waals crystals of our tests."]}, "run_times": {"this_property": ["r²SCAN+rVV10 single point, 5 runs (6 atoms): from 18 s (1,547 k-points) to 35 s (221 k-points, spin-polarised, cell with vacuum) on 16 vCPUs, summing to 2.1 min.", "r²SCAN+rVV10 single point, 2 runs (6 atoms, 221 k-points, cell with vacuum): 24 to 27 s each on 4 vCPUs (Intel Xeon).", "r²SCAN+rVV10 relaxation in a fixed cell, 4 runs (6 atoms, 221 k-points, cell with vacuum): from 7 s to 13 s (both of those: 4 steps) on 16 vCPUs (AMD EPYC), summing to 45 s.", "r²SCAN+rVV10 single point with band energies (6 atoms, 221 k-points, bands at 184 k-points, cell with vacuum): 21 s on 16 vCPUs (Intel Xeon).", "Together these used 55 vCPU-minutes."]}}